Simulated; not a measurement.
{"formula": "Ga2O3", "crystal": "α-Ga2O3", "space_group": "R-3c", "property": "how much a point defect lowers the lattice thermal conductivity", "of": {"defect": "Zr on Ga's site", "site": "12c (0, 0, 0.1448)", "charge": 1, "unpaired_electrons": 0, "guest's_distance_from_that_site_in_r²SCAN_Å": 0.06, "masses_amu": {"Zr": 91.2, "Ga": 69.7}, "1e20_per_cm3_as_percent_of_the_atoms": 0.097}, "series": ["Defects on Ga's site in α-Ga2O3, at a charge of +1, as scatterers of heat", "Zr on Ga's site in α-Ga2O3, at each charge, as a scatterer of heat", "Zr on Ga's site in different crystals, at a charge of +1, as a scatterer of heat"], "method": {"programs": "VASP 6.6.1 for the forces, phono3py 4.13 for three-phonon scattering and the Boltzmann equation, FourPhonon 1.3 for four-phonon scattering, and our own scripts for the sum over the three lowest branches, isotope scattering (by Tamura's formula), relaxations, force constants and T-matrix", "steps": ["The defect's spin and starting structure were taken from a separate search of ours in VASP, among several structures. By that search's energies in r²SCAN, set against HSE06's band edges, this is its stable charge for Fermi levels from 0 to 4.62 eV above the valence-band top, in a gap of 4.64 eV.", "It was relaxed in r²SCAN in supercells of 80 and 160 sites, and from r²SCAN's structure in HSE06 and in PBEsol in 80, each at that method's own lattice constants, in a uniform background charge. Its distances and stretching constants are given for the large supercell in r²SCAN, and for the small one in the other two.", "In each of those, force constants were calculated for the guest and its first neighbours, and for any far-moved or spin-bearing atoms and their neighbours, by moves of ±0.02 Å, with symmetry used for equivalent atoms. In r²SCAN's small supercell that was done for the nearest 11 atoms, out to about the second neighbours, and every method takes the outer ones' part from there. HSE06 and PBEsol take the change from the small supercell to the large one from r²SCAN. Further out, to about 8 Å, the change in the force constants comes from the defect's strain and the pure crystal's third-order constants.", "Each phonon's rate of scattering is the T-matrix's, which holds to all orders for one defect in an endless crystal (after Mingo and others, 2010). It's averaged over the defect's orientations, multiplied by the concentration, and added to the phonon's other rates. A rate that is given for a frequency is a weighted mean over the phonons within about 12% of it, each scaled to it as the fourth power (or within about 20% and as the square, for the pure crystal's). So near a sharp resonance it can be far from the rate at that very frequency. Mass and bonds interfere, so their separate parts don't add up to the whole. A resonance here is a frequency at which one scattering channel's phase shift rises through an odd multiple of π/2, where that channel scatters as strongly as it can. It may be sharp or very broad, and is counted only if the shift goes on by at least 0.1π before it falls back. The shifts are found with the crystal's spectrum smoothed over about 0.2% of its highest frequency, so a resonance that needs a sharper feature of that spectrum, such as a flat band's edge, isn't counted. In 200 tests on coarser grids of frequencies and wavevectors, 96% gave the same result within 3%. In the others the lowest resonance moved by up to 60%, or was found on only one grid.", "The pure crystal was relaxed in each method, at 0 K and with no thermal expansion. HSE06's was relaxed in r²SCAN with the hybrid's change in the forces and stress added, as found in a supercell of 80 atoms.", "Its harmonic force constants come from moving each atom by ±0.02 Å, in r²SCAN in a supercell of 160 atoms. HSE06's and PBEsol's are those, plus the method's own difference from r²SCAN in 80 atoms. Each supercell has one k-point, away from Γ, and a cutoff of 420 eV. The dipoles' long-range part has VASP's Born charges in PBEsol, and the electronic permittivity in r²SCAN from our DFT code. It's multiplied by 1.05 in HSE06 and 0.90 in PBEsol, as fitted to their distant force constants.", "Its third- and fourth-order constants were fitted to the forces in small, randomly shaken supercells, in r²SCAN and in PBEsol. HSE06 has no fit of its own. It takes r²SCAN's, with the third order multiplied by 0.96, the ratio of the two methods' cubic forces in one shaken supercell.", "The conductivity is the lattice's alone, with three-phonon, four-phonon and natural isotope scattering, and is a mean over directions unless one is named. Relaxation times were summed over a mesh of 2,535 wavevectors, except in the three lowest branches, which our own script summed over 6,000 distinct ones that crowd towards Γ. There the three- and four-phonon rates are interpolated, with the three-phonon ones near Γ calculated on meshes two and four times as fine. For longer waves than were calculated, both are taken to fall as the square of the frequency. What the full solution of the Boltzmann equation adds to the relaxation times' result was taken from a mesh of 441 wavevectors, and the tunnelling between branches was added."], "known_error": "This method missed our pass mark against measurements at 300 K. For 11 impurities that give few free carriers, r²SCAN's added thermal resistivity is typically off by a factor of 1.6, either way, where the mark was 1.5. The worst three are off by 2.5 to 3, and the conductivity itself typically by 22%. Of 21 pairs of their samples that differ clearly, 15 are in the right order. A twelfth impurity gave no result. No oxide is in that check. It's much worse for dopants that give free carriers. For five in Si, 3C-SiC and GaN, the measured added resistivity is typically four times r²SCAN's, and can be far more, probably because the carriers' own scattering is left out. So these values aren't those of a crystal with that many free carriers. The change in the force constants is cut off beyond the nearest atoms, in every method alike. Against r²SCAN's own forces for a frozen sound wave, on ten dopants, that put the bonds' part of the scattering off by about 10% in the middle of the acoustic band, and by a typical factor of 1.5 (2.7 at worst) at the lowest frequencies tested, either way. Against published calculations of 12 defects, r²SCAN's added resistivity is within 40% for nine. For three shallow dopants it's about two to four times smaller than theirs, which we haven't explained."}, "results": {"r²SCAN": {"mean_conductivity_at_300_K_without_free_carriers_W_per_m_K": {"pure": 16.2, "1e17 per cm³": 16.2, "1e18 per cm³": 16.2, "1e19 per cm³": 16.0, "1e20 per cm³": 15.0, "1e21 per cm³": 10.9}, "defects_per_cm3_that_lower_it_by": {"a tenth": 1.5e+20, "half": "over 1e21"}, "with_1e20_defects_per_cm3": {"fall_at_300_K_percent": 7.3, "added_thermal_resistivity_at_300_K_m_K_per_kW": 4.9, "conductivity_at_300_K_with_part_of_the_scattering_W_per_m_K": {"the change of mass alone": 16.1, "the change of the bonds alone": 15.2}, "other_conductivities_W_per_m_K": {"across c, at 300 K": {"pure": 16.4, "with_defects": 15.4}, "along c, at 300 K": {"pure": 15.7, "with_defects": 14.3}, "at 200 K": {"pure": 28.0, "with_defects": 24.6}, "at 400 K": {"pure": 11.6, "with_defects": 11.0}, "at 600 K": {"pure": 7.45, "with_defects": 7.22}, "with boundaries that limit free paths to 20 nm, at 300 K": {"pure": 5.98, "with_defects": 5.61}, "with boundaries that limit free paths to 100 nm, at 300 K": {"pure": 9.24, "with_defects": 8.48}, "with boundaries that limit free paths to 1000 nm, at 300 K": {"pure": 13.1, "with_defects": 12.0}}, "below_which_half_of_the_heat_is_carried_by_relaxation_times_at_300_K": {"frequency_THz": {"pure": 2.6}, "free_path_nm": {"pure": 65}}, "mean_scattering_rates_of_phonons_at_300_K_per_ns": {"1.5 THz": {"by_the_defects": 0.48, "by_their_mass_alone": 0.025, "by_their_bonds_alone": 0.44, "in_the_pure_crystal": 40}, "2 THz": {"by_the_defects": 1.8, "by_their_mass_alone": 0.094, "by_their_bonds_alone": 1.6, "in_the_pure_crystal": 70}, "3 THz": {"by_the_defects": 27, "by_their_mass_alone": 0.86, "by_their_bonds_alone": 16, "in_the_pure_crystal": 180}, "4 THz": {"by_the_defects": 78, "by_their_mass_alone": 6.2, "by_their_bonds_alone": 65, "in_the_pure_crystal": 370}, "6 THz": {"by_the_defects": 36, "by_their_mass_alone": 6.8, "by_their_bonds_alone": 29, "in_the_pure_crystal": 420}, "8 THz": {"by_the_defects": 86, "by_their_mass_alone": 8.0, "by_their_bonds_alone": 84, "in_the_pure_crystal": 850}}}, "lowest_resonance": {"frequency_THz": 4.1}, "the_guest's_neighbours": [{"to": "3 O", "distance_Å": 2.01, "stretching_constant_eV_per_Å2": 12.3}, {"to": "3 O", "distance_Å": 2.16, "stretching_constant_eV_per_Å2": 4.4}], "Ga's_neighbours_in_the_pure_crystal": [{"to": "3 O", "distance_Å": 1.93, "stretching_constant_eV_per_Å2": 6.8}, {"to": "3 O", "distance_Å": 2.07, "stretching_constant_eV_per_Å2": 1.5}], "principal_stiffnesses_against_moving_that_atom_alone_eV_per_Å2": {"Zr": [21.9, 28.0, 28.0], "Ga in the pure crystal": [15.2, 19.5, 19.5]}}, "HSE06": {"mean_conductivity_at_300_K_without_free_carriers_W_per_m_K": {"pure": 14.6, "1e17 per cm³": 14.6, "1e18 per cm³": 14.6, "1e19 per cm³": 14.5, "1e20 per cm³": 13.7, "1e21 per cm³": 10.3}, "defects_per_cm3_that_lower_it_by": {"a tenth": 1.9e+20, "half": "over 1e21"}, "with_1e20_defects_per_cm3": {"fall_at_300_K_percent": 6.0, "added_thermal_resistivity_at_300_K_m_K_per_kW": 4.4, "conductivity_at_300_K_with_part_of_the_scattering_W_per_m_K": {"the change of mass alone": 14.5, "the change of the bonds alone": 13.8}, "other_conductivities_W_per_m_K": {"across c, at 300 K": {"pure": 14.7, "with_defects": 13.9}, "along c, at 300 K": {"pure": 14.4, "with_defects": 13.3}, "at 200 K": {"pure": 24.8, "with_defects": 22.3}, "at 400 K": {"pure": 10.4, "with_defects": 10.0}, "at 600 K": {"pure": 6.83, "with_defects": 6.66}, "with boundaries that limit free paths to 20 nm, at 300 K": {"pure": 5.68, "with_defects": 5.38}, "with boundaries that limit free paths to 100 nm, at 300 K": {"pure": 8.57, "with_defects": 7.99}, "with boundaries that limit free paths to 1000 nm, at 300 K": {"pure": 11.9, "with_defects": 11.1}}, "below_which_half_of_the_heat_is_carried_by_relaxation_times_at_300_K": {"frequency_THz": {"pure": 2.6}, "free_path_nm": {"pure": 58}}, "mean_scattering_rates_of_phonons_at_300_K_per_ns": {"1.5 THz": {"by_the_defects": 0.49, "by_their_mass_alone": 0.027, "by_their_bonds_alone": 0.46, "in_the_pure_crystal": 47}, "2 THz": {"by_the_defects": 1.9, "by_their_mass_alone": 0.099, "by_their_bonds_alone": 1.7, "in_the_pure_crystal": 82}, "3 THz": {"by_the_defects": 25, "by_their_mass_alone": 0.95, "by_their_bonds_alone": 16, "in_the_pure_crystal": 220}, "4 THz": {"by_the_defects": 70, "by_their_mass_alone": 6.6, "by_their_bonds_alone": 57, "in_the_pure_crystal": 420}, "6 THz": {"by_the_defects": 35, "by_their_mass_alone": 6.8, "by_their_bonds_alone": 29, "in_the_pure_crystal": 470}, "8 THz": {"by_the_defects": 90, "by_their_mass_alone": 7.7, "by_their_bonds_alone": 89, "in_the_pure_crystal": 980}}}, "lowest_resonance": {"frequency_THz": 4.1}, "the_guest's_neighbours": [{"to": "3 O", "distance_Å": 2.0, "stretching_constant_eV_per_Å2": 12.0}, {"to": "3 O", "distance_Å": 2.15, "stretching_constant_eV_per_Å2": 4.4}], "Ga's_neighbours_in_the_pure_crystal": [{"to": "3 O", "distance_Å": 1.92, "stretching_constant_eV_per_Å2": 6.3}, {"to": "3 O", "distance_Å": 2.08, "stretching_constant_eV_per_Å2": 1.1}], "principal_stiffnesses_against_moving_that_atom_alone_eV_per_Å2": {"Zr": [22.9, 28.4, 28.4], "Ga in the pure crystal": [14.7, 19.1, 19.1]}}, "PBEsol": {"mean_conductivity_at_300_K_without_free_carriers_W_per_m_K": {"pure": 15.1, "1e17 per cm³": 15.1, "1e18 per cm³": 15.1, "1e19 per cm³": 15.0, "1e20 per cm³": 14.0, "1e21 per cm³": 10.1}, "defects_per_cm3_that_lower_it_by": {"a tenth": 1.4e+20, "half": "over 1e21"}, "with_1e20_defects_per_cm3": {"fall_at_300_K_percent": 7.5, "added_thermal_resistivity_at_300_K_m_K_per_kW": 5.4, "conductivity_at_300_K_with_part_of_the_scattering_W_per_m_K": {"the change of mass alone": 15.0, "the change of the bonds alone": 14.2}, "other_conductivities_W_per_m_K": {"across c, at 300 K": {"pure": 15.4, "with_defects": 14.4}, "along c, at 300 K": {"pure": 14.4, "with_defects": 13.1}, "at 200 K": {"pure": 26.0, "with_defects": 22.8}, "at 400 K": {"pure": 10.8, "with_defects": 10.2}, "at 600 K": {"pure": 6.99, "with_defects": 6.77}, "with boundaries that limit free paths to 20 nm, at 300 K": {"pure": 5.72, "with_defects": 5.36}, "with boundaries that limit free paths to 100 nm, at 300 K": {"pure": 8.75, "with_defects": 8.02}, "with boundaries that limit free paths to 1000 nm, at 300 K": {"pure": 12.3, "with_defects": 11.3}}, "below_which_half_of_the_heat_is_carried_by_relaxation_times_at_300_K": {"frequency_THz": {"pure": 2.5}, "free_path_nm": {"pure": 62}}, "mean_scattering_rates_of_phonons_at_300_K_per_ns": {"1.5 THz": {"by_the_defects": 0.56, "by_their_mass_alone": 0.03, "by_their_bonds_alone": 0.51, "in_the_pure_crystal": 43}, "2 THz": {"by_the_defects": 2.2, "by_their_mass_alone": 0.11, "by_their_bonds_alone": 1.9, "in_the_pure_crystal": 75}, "3 THz": {"by_the_defects": 46, "by_their_mass_alone": 1.2, "by_their_bonds_alone": 25, "in_the_pure_crystal": 200}, "4 THz": {"by_the_defects": 67, "by_their_mass_alone": 7.6, "by_their_bonds_alone": 61, "in_the_pure_crystal": 380}, "6 THz": {"by_the_defects": 37, "by_their_mass_alone": 7.1, "by_their_bonds_alone": 29, "in_the_pure_crystal": 420}, "8 THz": {"by_the_defects": 92, "by_their_mass_alone": 7.4, "by_their_bonds_alone": 92, "in_the_pure_crystal": 940}}}, "lowest_resonance": {"frequency_THz": 3.9}, "the_guest's_neighbours": [{"to": "3 O", "distance_Å": 2.01, "stretching_constant_eV_per_Å2": 11.9}, {"to": "3 O", "distance_Å": 2.16, "stretching_constant_eV_per_Å2": 4.3}], "Ga's_neighbours_in_the_pure_crystal": [{"to": "3 O", "distance_Å": 1.93, "stretching_constant_eV_per_Å2": 6.1}, {"to": "3 O", "distance_Å": 2.08, "stretching_constant_eV_per_Å2": 1.3}], "principal_stiffnesses_against_moving_that_atom_alone_eV_per_Å2": {"Zr": [20.8, 26.6, 26.6], "Ga in the pure crystal": [13.8, 18.0, 18.0]}}}, "agreement": "At 300 K, 1e20 of these defects per cm³ lower the mean conductivity by 7.3% in r²SCAN, 6% in HSE06 and 7.5% in PBEsol. So the methods roughly agree on the added resistivity, whose largest value is 1.22 times the smallest. Beside that of the Ga that it replaces, the guest's mean stiffness is 44% higher in r²SCAN, 51% higher in HSE06 and 49% higher in PBEsol. In every method the change of the bonds alone scatters more than that of mass. The lowest resonance is at 4.1 THz in r²SCAN, 4.1 THz in HSE06 and 3.9 THz in PBEsol.", "structure": {"host": {"cell_in_Å": {"r²SCAN": {"a": 4.996, "c": 13.465}, "HSE06": {"a": 4.986, "c": 13.454}, "PBEsol": {"a": 5.004, "c": 13.452}}, "sites_in_r²SCAN": [["Ga", "12c", 0.0, 0.0, 0.1448], ["O", "18e", 0.3033, 0.0, 0.25]], "starting_structure": "a measured one from the Crystallography Open Database"}, "the_guest's_place_in_r²SCAN_as_fractions_of_the_cell": [0.0, 0.0, 0.14], "nearby_atoms_in_r²SCAN_in_Å_from_the_guest_with_x_along_a_and_y_in_the_plane_of_a_and_b": [["Zr", 0.0, 0.0, 0.0], ["O", 1.01, 1.54, -0.8], ["O", -1.84, 0.11, -0.8], ["O", 0.83, -1.65, -0.8], ["O", 1.55, 0.03, 1.51], ["O", -0.8, 1.32, 1.51], ["O", -0.74, -1.36, 1.51], ["Ga", 0.0, 0.0, 2.98], ["Ga", -2.57, 1.48, 0.67], ["Ga", 0.0, -2.96, 0.67], ["Ga", 2.57, 1.48, 0.67]]}, "notes": {"on all the methods": ["These values are for this defect alone, spread at random, with no clusters or precipitates. The higher concentrations may be far more than the crystal can dissolve.", "A charged defect comes with free carriers or with other defects that balance its charge, and their own scattering is left out, as is any heat that carriers conduct. For a shallow dopant, the free carriers can scatter more than the dopant does.", "The charge's pull on the ions is included only within the supercell. In 16 tests in r²SCAN, carrying it on to 11 Å by Coulomb's law typically raised the added resistivity by about 10% (from −4 to +21%), so it's probably a little low here, unless other charges screen that pull. The rates at the lowest frequencies typically rose by half, and at most nearly threefold, while some others fell. In 56 more tests it moved the lowest resonance by over 10% in about a tenth, and at most by a factor of two.", "Spin–orbit coupling is left out.", "In r²SCAN, the added resistivity at 1e20 per cm³ changes by 1.1% without the finest mesh of wavevectors, by relaxation times, and by 3.3% if the second neighbours' own force constants come from the strain alone.", "One of the pure crystal's shear moduli can be found from its long waves in two ways, which elasticity requires to agree. As speeds of sound, they differ by 13% in r²SCAN, probably from errors in the supercell's most distant force constants. ", "The pure crystal's own force constants and scattering rates were calculated once beforehand, in 842 core-hours, which the runs below leave out.", "VASP prints its BRMIX warning once in a charged cell's first, rough run, since that starts from neutral atoms' density. That one is harmless."]}, "run_times": ["r²SCAN relaxation in VASP (80 atoms): 993 s on 16 vCPUs (Intel Xeon).", "r²SCAN force constants in VASP, 2 runs (80 atoms): 989 to 2,545 s each on 16 vCPUs (AMD EPYC).", "the change in the force constants, and the supercell's stability, 4 runs: 2 s each on 4 vCPUs (AMD EPYC).", "r²SCAN relaxation in VASP (160 atoms): 1,835 s on 32 vCPUs (AMD EPYC).", "r²SCAN force constants in VASP, 3 runs (160 atoms): 2,633 to 3,600 s each on 32 vCPUs (AMD EPYC, Intel Xeon).", "the T-matrix, and the Boltzmann equation in phono3py, 3 runs: 189 to 240 s each on 16 vCPUs (AMD EPYC, Intel Xeon).", "the scattering's phase shifts, for any resonances, 3 runs: 67 to 73 s each on 16 vCPUs (AMD EPYC).", "HSE06 relaxation in VASP (80 atoms): 1,045 s on 32 vCPUs (AMD EPYC).", "HSE06 force constants in VASP, 3 runs (80 atoms): 2,171 to 2,771 s each on 32 vCPUs (AMD EPYC, Intel Xeon).", "PBEsol relaxation in VASP (80 atoms): 234 s on 16 vCPUs (AMD EPYC).", "PBEsol force constants in VASP (80 atoms): 1,347 s on 16 vCPUs (AMD EPYC)."]}